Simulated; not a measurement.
{"formula": "Cs2CoNpO6", "space_group": "I4/mmm", "property": "effective masses", "method": {"name": "r²SCAN+U without spin–orbit coupling or phonons, as the bare bands' conductivity masses, averaged over each edge's carriers at 300 K", "program": "The DFT code and BoltzTraP2 26.3.1", "known_error": "We have no test on magnets or on bands as narrow as its electrons', whose masses depend strongly on the functional and the U, and whose real carriers often hop as small polarons."}, "notes": ["A carrier's mass is the harmonic mean over directions.", "The distance to the next band is the least at one k-point, among the states within 0.1 eV of the edge.", "The moments are held in their order, which a real crystal may have lost at 300 K. Another order, even of nearly the same energy, can halve or double a heavy mass.", "Values are capped at 50 mₑ. A heavier mass is only rough, and the interpolation's noise can make it far too light.", "These masses can depend strongly on the U, and with the same U two codes differed by a quarter in one of our tests. Real carriers in such a crystal may hop as small polarons, which are left out.", "In reality an actinide's 5f bands are much changed by spin–orbit coupling and by correlation, which are left out, so the figures for any edge that is made of them are only a rough guide.", "The remaining notes are on the crystal's structure and ground state.", "In our tests on oxides, the gap in r²SCAN with a U missed measured ones by 0.5 eV on average, and was about as often too wide as too narrow.", "r²SCAN+U can choose the wrong magnetic order, or give one to a crystal that really has none."], "caution": "Some of these results are doubtful; see the notes after them.", "structure": {"cell": {"a": 5.583, "c": 11.249}, "sites": [["Cs", "4d", 0, 0.5, 0.25], ["Co", "2a", 0, 0, 0], ["Np", "2b", 0, 0, 0.5], ["O", "4e", 0, 0, 0.3352], ["O", "8h", 0.2328, 0.2328, 0]], "relaxed_in": "r²SCAN+U (U = 2.3 eV on Co)", "starting_structure": "a calculated one from the Alexandria database"}, "values": {"electron_mass_mₑ": "over 50", "electron_masses_by_direction_mₑ": {"in the ab plane": "over 50", "along c": "over 50"}, "electron_density_of_states_mass_mₑ": 40, "effective_density_of_conduction_states_at_300_K_per_cm3": 6.2e+21, "distance_to_the_next_conduction_band_of_its_spin_eV": 0.0, "hole_mass_mₑ": 2.2, "hole_masses_by_direction_mₑ": {"in the ab plane": 1.4, "along c": "over 50"}, "hole_density_of_states_mass_mₑ": 5.0, "effective_density_of_valence_states_at_300_K_per_cm3": 2.8e+20, "distance_to_the_next_valence_band_of_its_spin_eV": 0.08}, "ground_state": {"method": "r²SCAN+U", "program": "dft", "energy_above_hull_meV_per_atom": 134, "magnetic_order": "antiferromagnetic"}, "notes_on_the_results": {"notes": ["Electrons: 730 mₑ in the ab plane and 190 along c, with a harmonic mean of 370. Their density-of-states mass, with all bands and valleys, is 39.6 mₑ. At the edge's own wavevector, the next band of its spin lies 0.02 eV higher. Among the states within 0.1 eV of the edge, that vertical distance falls to zero.", "Holes: 1.44 mₑ in the ab plane and 1300 along c, with a harmonic mean of 2.15. Their density-of-states mass, with all bands and valleys, is 5.01 mₑ. At the edge's own wavevector, the next band of its spin lies 0.11 eV lower. Among the states within 0.1 eV of the edge, that vertical distance falls to about 0.08 eV.", "The gap of these bands, 0.62 eV, is well under HSE06's, 2.04, but HSE06 can overstate the gaps of such compounds, so either may be the nearer.", "The magnetic cell is twice as large as the crystal's primitive cell. That folds the bands, so the next band can be the same one, brought from another wavevector."]}, "run_times": {"this_property": ["r²SCAN+U single point with band energies, 5 runs (20 atoms, 128 k-points, spin-polarised): from 72 s (bands at 36 k-points) to 2.7 min (bands at 195 k-points) on 16 vCPUs (Intel Xeon), summing to 10 min.", "BoltzTraP2, band interpolation and Boltzmann transport (20 atoms, 14 bands, 452 irreducible k-points): 7 s on 4 vCPUs (AMD EPYC).", "Together these used 2.7 vCPU-hours."]}}